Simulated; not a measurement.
{"formula": "Ta4MoIr5", "space_group": "P4/mmm", "property": "relaxed structure and formation energy", "method": {"name": "r²SCAN", "program": "dft", "known_error": "On alloys and other crystals with few anions or none in our tests, it missed measured formation enthalpies by 0.05 eV per atom and volumes by 1.5% on average. Its competing phases and elements may have used any of our builds. Put on one zero, their energies agreed within 0.13 meV per atom in nine of ten, but about one magnetic run in fifty ended in another state."}, "notes": ["A learned potential took the relaxation's first steps, and DFT finished it. No distortion of lower symmetry was looked for, except any that an order of spins or orbitals brings, so the crystal may be unstable against one.", "The values with spin–orbit coupling rest on a further run, with no atom moved. All the others leave it out.", "The hull is built from a list of measured and predicted phases of these elements, in the same method. Most of those were relaxed by a learned potential and then loosely by DFT, which in a few left the potential's cell as it was.", "In our tests the cohesive energies of 22 transition metals missed by 0.4 eV per atom on average, and a compound carries its elements' errors in proportion.", "The states at the Fermi level are averaged over about 0.1 eV.", "A label such as Ta1 counts that element's sites, in the structure's order.", "The formation energy is relative to bcc Ta, bcc Mo and fcc Ir.", "Our list of phases has no other structure of this formula, so none was compared."], "values": {"formation_energy_eV_per_atom": -0.572, "energy_above_hull_meV_per_atom": 52, "cohesive_energy_eV_per_atom": 7.88, "band_gap_eV": 0.0, "states_at_fermi_level_per_eV_per_atom": 0.7, "unenhanced_sommerfeld_coefficient_mJ_per_K2_per_mol_of_atoms": 1.64, "density_g_per_cm3": 18.95, "volume_Å3_per_atom": 15.6, "magnetic_order": "none", "formation_energy_with_spin_orbit_eV_per_atom": -0.576, "band_gap_with_spin_orbit_eV": 0.0, "states_at_fermi_level_with_spin_orbit_per_eV_per_atom": 0.71, "dimensions_of_bonding": 3, "is_polar": false, "nearest_neighbours_Å": {"Mo–Ir": 2.75, "Ta–Ir": 2.79}, "neighbours": {"Ta1": "8 Ir (4 at 2.79 and 4 at 2.82 Å) and 4 Ta at 2.84 Å [cuboctahedron]", "Ta2": "8 Ir at 2.79 Å and 4 Ta at 2.84 Å [cuboctahedron]", "Mo": "8 Ir at 2.75 Å and 4 Mo at 2.84 Å [cuboctahedron]", "Ir1": "8 Ta at 2.79 Å and 4 Ir at 2.84 Å [cuboctahedron]", "Ir2": "4 Mo at 2.75 Å, 4 Ta at 2.82 Å and 4 Ir at 2.84 Å [cuboctahedron]", "Ir3": "8 Ta at 2.79 Å and 4 Ir at 2.84 Å [cuboctahedron]"}, "shortest_distances_of_other_pairs_Å": {"Ta–Mo": 3.85}, "lowest_mixture_of_other_formulas": [{"formula": "TaIr2", "space_group": "I4_1/amd", "share_of_atoms": 0.6, "formation_energy_eV_per_atom": -0.723, "structure_is_from": "our own calculations"}, {"formula": "Ta3Mo2Ir", "space_group": "Cmmm", "share_of_atoms": 0.3, "formation_energy_eV_per_atom": -0.417, "structure_is_by_analogy": true}, {"formula": "TaIr", "space_group": "Cmcm", "share_of_atoms": 0.1, "formation_energy_eV_per_atom": -0.652, "structure_is_by_analogy": true}], "energy_above_that_mixture_meV_per_atom": 52}, "structure": {"cell": {"a": 2.842, "c": 19.322}, "sites": [["Ta", "2g", 0, 0, 0.1992], ["Ta", "2g", 0, 0, 0.3996], ["Mo", "1a", 0, 0, 0], ["Ir", "1d", 0.5, 0.5, 0.5], ["Ir", "2h", 0.5, 0.5, 0.0969], ["Ir", "2h", 0.5, 0.5, 0.2996]], "relaxed_in": "r²SCAN", "before_relaxation": {"source": "a calculated one from the Alexandria database", "space_group": "P4/mmm", "cell": {"a": 2.857, "c": 19.469}, "sites": [["Ta", "2g", 0, 0, 0.1997], ["Ta", "2g", 0, 0, 0.3995], ["Mo", "1a", 0, 0, 0], ["Ir", "1d", 0.5, 0.5, 0.5], ["Ir", "2h", 0.5, 0.5, 0.0963], ["Ir", "2h", 0.5, 0.5, 0.2999]]}}, "notes_on_the_results": {"notes": ["The TaIr in the mixture lies 11 meV per atom below a measured form, which is in space group Pmma (COD 1523600).", "No lower state came from starting with parallel or opposed spins. The first, coarse run had moments, which died in the relaxation."]}, "run_times": {"relaxation_and_ground_state": ["The learned potential PET-MAD, first guess at the structure, which DFT may not use (10 atoms): 11 s on 4 vCPUs (AMD EPYC).", "r²SCAN single point, 9 runs: from 9 s (10 atoms, 196 k-points, light settings) to 25 s (20 atoms, 98 k-points, spin-polarised, light settings) on 4 vCPUs (AMD EPYC), summing to 2.0 min.", "r²SCAN single point, 3 runs (20 atoms, spin-polarised, light settings): from 13 s (144 k-points) to 14 s (121 k-points) on 16 vCPUs (AMD EPYC), summing to 41 s.", "r²SCAN relaxation, 3 runs (10 atoms): from 12 s to 13 s (both of those: 242 k-points, spin-polarised, 5 steps) on 16 vCPUs, summing to 37 s.", "r²SCAN single point with band energies (10 atoms, 288 k-points, bands at 155 k-points): 7 s on 16 vCPUs (Intel Xeon).", "r²SCAN single point with density of states (10 atoms, 162 k-points, 1,296-point k-mesh for the density of states): 18 s on 4 vCPUs (AMD EPYC).", "r²SCAN+SOC single point with density of states (10 atoms, 162 k-points, 1,296-point k-mesh for the density of states): 27 s on 16 vCPUs (AMD EPYC).", "Together these used 40 vCPU-minutes."]}}